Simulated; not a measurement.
{"formula": "VOF", "space_group": "Pnma", "property": "refractive index and optical absorption", "method": {"name": "r²SCAN+U by independent particles, moved to HSE06's gap, without excitons, local fields, phonons or spin–orbit coupling", "program": "dft", "known_error": "We have no test on magnets, and in our tests on 54 other crystals with direct gaps over 1.2 eV, it missed the refractive index measured below the gap by 3% on average."}, "notes": ["In a magnet one shift for all transitions is crude, and those within an ion's own shell, which colour many such crystals, are missing.", "The onsets share the error of HSE06's gap. In our tests on seven magnetic oxides of Ti or V, HSE06's gap was 0.9 to 2.2 eV wider than the measured one.", "Coordinates of k are in the reciprocal axes of the conventional cell.", "The remaining notes are on the crystal's structure and ground state.", "In our tests on oxides, the gap in r²SCAN with a U missed measured ones by 0.5 eV on average, and was about as often too wide as too narrow.", "r²SCAN+U can choose the wrong magnetic order, or give one to a crystal that really has none."], "caution": "The crystal's structure or ground state is in some doubt; see the notes after the results.", "values": {"refractive_index_at_long_wavelengths": 2.01, "electronic_permittivity": 4.03, "refractive_index_at_589_nm": 2.06, "refractive_index_at_589_nm_by_polarisation": {"along a": 1.96, "along b": 2.06, "along c": 2.15}, "birefringence_at_long_wavelengths": 0.166, "birefringence_at_589_nm": 0.191, "abbe_number": 24, "onset_of_direct_absorption_at_1_per_μm_eV": 3.3, "onset_above_band_gap_eV": 0.16, "onset_of_direct_absorption_at_10_per_μm_eV": 4.14, "direct_absorption_at_589_nm_per_μm": 0, "efficiency_of_an_ideal_solar_cell_0.5_μm_thick_by_direct_absorption_percent": 2.0}, "structure": {"cell": {"a": 9.849, "b": 3.252, "c": 3.712}, "sites": [["V", "4c", 0.101, 0.25, 0.2357], ["O", "4c", 0.0212, 0.25, 0.7433], ["F", "4c", 0.2775, 0.25, 0.5616]], "relaxed_in": "r²SCAN+U (U = 1 eV on V)", "starting_structure": "a calculated one from the Materials Project"}, "ground_state": {"method": "r²SCAN+U", "program": "dft", "energy_above_hull_meV_per_atom": 35, "magnetic_order": "ferromagnetic", "kind_of_order_is_decided_in_this_method": false}, "notes_on_the_results": {"notes": ["Every transition is moved up by 1.58 eV, which makes the least direct gap 3.24 eV, as in HSE06. The band gap in HSE06 is 3.14 eV, and without phonons nothing is absorbed between the two.", "The transition across r²SCAN+U's least direct gap, at a point near k = (0.01, 0.02, 0.45), is forbidden or nearly so: its Kane energy 2|p|²/m is under 0.01 eV. No transition at that point up to 3.0 eV higher has a mean Kane energy of 1 eV.", "Some polarisation reaches 1 per μm at 3.28 eV, and at 3.47 eV all of them do, a spread of 0.19 eV. By axis, it is first reached at 3.28 eV along a, 3.42 eV along b and 3.47 eV along c.", "Up to 10 eV, the mean ε₂, smoothed by 0.1 eV, has 6 peaks, of which the lowest in energy and the most prominent are 1.5 at 4.3 eV, 2.6 at 6.4 eV, 6.8 at 8.4 eV and 6.4 at 9.2 eV.", "Sunlight (AM1.5G) offers 1.2 mA/cm² above the band gap of 3.14 eV, of which a film 500 nm thick on a mirror, with no reflection at its front, absorbs 0.8 by direct transitions. With only the radiative loss of a perfect absorber with that gap, a film's efficiency would be 2.0%.", "The remaining notes are on the crystal's structure and ground state.", "The crystal lies 35 meV per atom above another structure of this formula, one from our own calculations in space group Pmn2_1.", "The magnetic order is undecided, since the lowest states are too close to rank with confidence.", "The gap depends on the order: in r²SCAN+U and on the same k-points, another state, with opposed spins and no net moment, has a gap that is 0.08 eV wider."]}, "run_times": {"this_property": ["HSE06 single point with band energies (12 atoms, 72 k-points, bands at 8 k-points, spin-polarised): 15 s on 16 vCPUs (AMD EPYC).", "r²SCAN+U single point with independent-particle optics (12 atoms, 512 k-points, 106 bands, k·p interpolation between the k-points, spin-polarised): 23 s on 16 vCPUs (AMD EPYC).", "r²SCAN+U single point with independent-particle optics (12 atoms, 512 k-points, 1 k-point for the optics, 37 empty bands, spin-polarised): 17 s on 16 vCPUs (AMD EPYC).", "Together these used 15 vCPU-minutes."]}}